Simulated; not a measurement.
{"fragment": "SiN(CH3)2", "formula": "SiC2H6N", "face": "tetragonal MoSi₂(112)", "about": "Part of a network of reactions for the thermal atomic layer deposition of MoSi2 on itself. The slab was cut from the crystal at rev-vdW-DF2's lattice (a = 3.215, c = 7.867 Å), and is 8.3 Å thick, with its lowest 57% of atoms held and Si outermost. In rev-vdW-DF2 it had the lowest surface energy of 19 endings of 9 low-index faces that aren't polar, each in its smallest cell, at chemical potentials midway between those of the film's equilibria with its two neighbouring solids. In rev-vdW-DF2's tests of this slab with Cl, CO and an adatom, a finer k-mesh than the energies' moved an energy of adsorption by up to 0.02 eV (1.8%), a wider cell (where the site was the same) by 0.03 eV (2.3%), and more held layers by 0.09 eV (7.4%), where the percentages are of those energies' mean size. Its outer atoms shift off their symmetric places, in patterns that lie within 0.02 eV a cell of one another. The film is taken to be this form of the crystal, though it may grow in another, or be amorphous.", "method": "Plane-wave PAW DFT. rev-vdW-DF2 made the structures and vibrations, from starts that learned potentials proposed, and r²SCAN+rVV10, optB88-vdW and RPBE are single points on those structures. optB88-vdW is close kin to rev-vdW-DF2, so their agreement shows little, and RPBE has no dispersion, so it binds large fragments too weakly. A star marks what is adsorbed. Each fragment is alone in its cell on a clean face, where a film that grows is crowded and rough. Energies are electronic, with no zero-point energy unless they say so. The slab is Mo24Si60, with its lowest 48 atoms held, in a cell of 1.24 nm² by 25 Å, with a dipole correction. Its k-mesh is 2×2 shifted for structures and 3×3 for energies, which are extrapolated from a Gaussian smearing of 0.2 eV. Each energy had a search for lower electronic states. rev-vdW-DF2's also tested for a magnet, and the other methods have spin only where it found one. Free molecules and solids were relaxed in rev-vdW-DF2 too, in cells and meshes of their own, and each method has one cutoff for them and the slab. Atoms count as bonded within 1.22 times the sum of their covalent radii plus 0.1 Å, and hollows of different stacking aren't told apart. Wavenumbers are with the slab held still, so by the reduced mass the stretch of a bond to one of its atoms is too low, by up to about half where that atom is much the lighter.", "search": "The learned potential PET-MAD relaxed 112 starts, which were made by docking it at random sites. It then tried 64 changes to the lowest. Another learned potential relaxed 144 more starts. DFT relaxed 6 of the proposed structures. Its state came from none of those searches' starts, but from a second search or a saddle's descent.", "known_errors": ["Against 9 binding energies of H, O and small molecules on Ru, Rh and Ir, derived from measurements, the mean absolute error was 0.33 eV (29% of the mean size) in rev-vdW-DF2, 0.49 (43%) in r²SCAN+rVV10, 0.33 (29%) in optB88-vdW and 0.29 (25%) in RPBE. In rev-vdW-DF2, all of them were too strong. RPBE's error is mostly that of NH₃ and two alkanes, which it binds too weakly or not at all. In rev-vdW-DF2, 7 differences between them of over 0.2 eV (0.61 on average) were 25% off, and 100% had the right sign. So rev-vdW-DF2 missed our pass mark (0.2 eV and 25%, with differences under 50% off and 85% right in sign). Trends between faces are barely tested. No measured case had a halogen, a precursor or a large ligand, or was on Mo or a compound.", "A random 75 early fragments were searched again, about three times as hard and from another seed. In rev-vdW-DF2 that found a state over 0.1 eV lower (3% of a mean formation energy) in 6 of them, by at most 0.8 eV. The larger ones among them had had about 50 to 65 starts on PET-MAD, where later ones have 112."], "first_starts_that_became_something_else_on_PET-MAD": {"N(CH3)2* + Si*": 14}, "formation_energy_eV": {"reaction": "2 CH4(g) + NH3(g) + SiH4(g) → SiN(CH3)2* + 4.5 H2(g)", "rev-vdW-DF2": 0.89, "r²SCAN+rVV10": 1.24, "optB88-vdW": 0.95, "RPBE": 2.2, "range": "1.31 eV, 99% of their mean size (0.35 eV without RPBE)", "signs": "agree"}, "in_rev-vdW-DF2": {"bonded": "N to 1 Si; Si to 1 Mo and 2 Si", "bonds_to_the_slab_Å": {"N5–Si(s)": [1.91], "Si10–Si(s)": [2.4, 2.55], "Si10–Mo(s)": [2.73]}, "own_bonds_Å": {"C1–N5": 1.48, "N5–C6": 1.48, "N5–Si10": 2.05}, "bader_charge_e": -0.33, "bader_charges_e": {"C1": 0.29, "N5": -1.45, "C6": 0.28, "Si10": 0.41}, "work_function_eV": {"clean": 4.58, "with_it": 3.98}, "d_band_centre_of_the_bonded_atoms_when_clean_eV": -0.28, "largest_move_of_a_slab_atom_Å": 0.41, "poses_and_their_eV_above_it_on_the_structures_mesh": [["N to 1 Si; Si to 1 Mo and 2 Si", 0.0], ["Si to 1 Mo and 4 Si", 0.16]], "structure_Å": "C1 0.00 0.00 2.62; H2 -0.12 -0.55 3.57; H3 0.20 1.06 2.84; H4 -0.94 -0.08 2.05; N5 1.12 -0.59 1.85; C6 2.35 -0.59 2.68; H7 3.19 -0.99 2.09; H8 2.20 -1.21 3.57; H9 2.59 0.44 2.98; Si10 0.66 -2.50 1.26; Si(s) 1.40 0.10 0.09; Mo(s) -0.07 -1.62 -1.22; Si(s) 2.38 -2.50 -0.42; Si(s) -1.49 -3.24 0.10"}, "doubts": ["Some of these results are doubtful; see the notes after them."], "notes_on_the_results": {"doubts": ["In DFT 2 of its 6 starts didn't stay whole, and the lowest of those became N(CH3)2* + Si*, so this minimum may be a high and short-lived one, whose energy is no guide to how strongly the face binds it."]}, "run_times": ["a search for a fragment's poses with the learned potential PET-MAD (94 atoms): 700 s on 16 vCPUs (AMD EPYC).", "relaxations with a learned potential, and not DFT (94 atoms): 27 s on one shared H100.", "rev-vdW-DF2 relaxation of a slab, 7 runs (84 to 94 atoms): 23 to 395 s each on 16 vCPUs (AMD EPYC, Intel Xeon).", "rev-vdW-DF2 single point on a slab, with a search for lower electronic states, 3 runs (84 to 94 atoms): 16 to 249 s each on 16 vCPUs (AMD EPYC).", "r²SCAN+rVV10 single point on a slab, with a search for lower electronic states, 2 runs (84 to 94 atoms): 92 to 101 s each on 16 vCPUs (AMD EPYC).", "optB88-vdW single point on a slab, with a search for lower electronic states, 2 runs (84 to 94 atoms): 29 to 62 s each on 16 vCPUs (AMD EPYC, Intel Xeon).", "RPBE single point on a slab, with a search for lower electronic states, 2 runs (84 to 94 atoms): 41 to 115 s each on 16 vCPUs (AMD EPYC, Intel Xeon).", "rev-vdW-DF2 force constants of an adsorbate by finite differences in the DFT code, 2 runs (94 atoms): 551 to 738 s each on 16 vCPUs (Intel Xeon)."]}